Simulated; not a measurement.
{"formula": "La2Pd2Pt6Sb", "space_group": "Amm2", "property": "orbital make-up of the electronic states", "method": {"name": "r²SCAN, with Löwdin's projections of the states", "program": "our DFT code", "known_error": "In our tests on 61 crystals, our DFT code and VASP agreed within 0.05 eV on a centre and 1 point on a share nine times in ten, but another choice of orbitals often changes a share by 10 to 60% of itself, and typically moves a centre by 0.1 eV, or by 0.3 for an early metal's d and 0.7 for a metal's p."}, "notes": ["Our DFT code projects the states on free atoms' orbitals, made orthogonal by Löwdin's method, and our own script averages over energy, so counts and shares are approximate.", "A shell's centre is the mean energy of the middle 80% of its filled states, over all its element's atoms, and its marks are the means around their 10% and 90% points. Its count includes its share of the bonds, so a formally empty shell has one too.", "Energies are from the Fermi level, and states are counted down to −12 eV, or −17 for La 5d, Sb 5s and Sb 5p. A shell may have gaps between its marks, so its centre is a mean and needn't be a level. Weight in a distant band can pull a mark far out, and the centre too.", "Densities of states are of both spins, and are converged to about 5%, except beside narrow peaks and in dips. Those at the Fermi level are averaged over about 0.1 eV, so beside a steep edge they take in its tail.", "The rest of the states lies in shells that aren't named, such as most elements' outer s, or in no orbital, as between the atoms. Most metals' empty p shells aren't projected on, so their neighbours' counts and shares take in part of that weight.", "The d shell of La is wide enough to take in part of the neighbours' states, so its weight in the filled states and at the Fermi level can be too high.", "The f shell of La is empty in the free atom, so its count is mixed in from other states, and its weight in the filled states and at the Fermi level depends much on the projection.", "These states are calculated without spin–orbit coupling, which would split Pt 5d and Sb 5p."], "values": {"filled_shells": {"La 5d": {"electrons_per_atom": 1.9, "centre_eV": -3.15, "lower_mark_eV": -5.8, "upper_mark_eV": -0.8}, "La 4f": {"electrons_per_atom": 0.2, "centre_eV": -2.21, "lower_mark_eV": -4.7, "upper_mark_eV": -0.5}, "Pd 4d": {"electrons_per_atom": 9.3, "centre_eV": -3.09, "lower_mark_eV": -5.1, "upper_mark_eV": -1.3}, "Pt 5d": {"electrons_per_atom": 9.0, "centre_eV": -3.21, "lower_mark_eV": -5.4, "upper_mark_eV": -1.2}, "Sb 5s": {"electrons_per_atom": 1.5, "centre_eV": -10.67, "lower_mark_eV": -11.5, "upper_mark_eV": -4.4}, "Sb 5p": {"electrons_per_atom": 3.3, "centre_eV": -4.38, "lower_mark_eV": -6.6, "upper_mark_eV": -1.0}}, "states_at_the_fermi_level_per_eV_per_atom": 0.45, "mean_states_per_eV_per_atom_in_ranges_from_the_fermi_level": {"−1.5 to 0 eV": 0.77, "−0.3 to 0 eV": 0.49, "0 to 0.3 eV": 0.43, "0 to 1.5 eV": 0.45}, "shares_at_the_fermi_level_percent": {"Pt 5d": 45, "Pd 4d": 13, "La 5d": 13, "Sb 5p": 8, "La 4f": 2, "Sb 5s": 1, "the rest": 18}, "states_at_the_fermi_level_per_eV_per_atom_of_its_element": {"La 5d": 0.32, "La 4f": 0.044, "Pd 4d": 0.32, "Pt 5d": 0.37, "Sb 5s": 0.059, "Sb 5p": 0.37}}, "structure": {"cell": {"a": 4.367, "b": 18.151, "c": 5.526}, "sites": [["La", "4d", 0, 0.1294, 0], ["Pd", "4e", 0.5, 0.1189, 0.4671], ["Pt", "2a", 0, 0, 0.4484], ["Pt", "2b", 0.5, 0, 0.1523], ["Pt", "4d", 0, 0.2058, 0.4887], ["Pt", "4e", 0.5, 0.2485, 0.7361], ["Sb", "2b", 0.5, 0, 0.7062]], "relaxed_in": "r²SCAN", "starting_structure": "a calculated one, made by putting other elements into a structure from the Materials Project or the Crystallography Open Database and relaxing it with the learned potential PET-OMat"}, "ground_state": {"method": "r²SCAN", "program": "our DFT code", "energy_above_hull_meV_per_atom": 22, "magnetic_order": "none"}, "notes_on_the_results": {"notes": ["Within 1.5 eV of the Fermi level the density of states, per eV and atom and averaged over about 0.1 eV, is highest (1.26) at the lower end of that range. Within 1.5 eV of the Fermi level it is lowest (0.40) at +0.30 eV."]}, "run_times": {"this_property": ["Our DFT code, r²SCAN single point with density of states (11 atoms, 392 k-points, 2,535-point k-mesh for the density of states): 1.7 min on 16 vCPUs (AMD EPYC)."]}}